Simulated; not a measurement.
{"formula": "Dy(H2PO2)3", "space_group": "C2/m", "property": "one free layer's structure and bands, and the energy to peel it off the crystal", "method": {"name": "r²SCAN+rVV10, with HSE06 for the gap that is marked so", "program": "our DFT code", "known_error": "In our tests its exfoliation energies lay within the wide scatter of measurements for three crystals and 35% under the one measurement for a fourth, the gaps of 11 monolayers were on average a fifth narrower than tunnelling spectra give on a substrate (which itself narrows them), and the ionisation energies of three dichalcogenides were within 0.15 eV of the usual values on a substrate, so that with the narrow gaps their affinities came out 0.4 to 0.6 eV too large, while wide-gap BN's ionisation energy was 1.5 eV too small. Those tests were all without HSE06."}, "notes": ["X lies along the layer's a, and Y along its b.", "The band edges leave out the 4f levels of Dy, which may really lie in the gap and set the ionisation energy or the affinity.", "The layer's values leave out spin–orbit coupling.", "The shortest contact between the crystal's layers is H–O.", "The layer was relaxed with about 14 Å of vacuum between its images, keeping its symmetry, and wasn't tested for distortions or unstable vibrations. Its cell is converged to about 0.3% by its stress, with any steps made between relaxations in fixed cells.", "The space group and the ground state are the bulk crystal's, as are the sizes of the errors in the later notes, though their warnings about the method hold for the layer too.", "The remaining notes are on the crystal's structure and ground state.", "Dy is calculated as trivalent, with its 4f electrons held in the core, so their moment and levels are left out. Its PAW file is pslibrary's, regenerated with an added f projector that was set by agreement with VASP.", "The gap in r²SCAN+rVV10 is usually too narrow, but the 4f levels that are left out, above all Pr's and Tb's, can really lie inside a wide gap, and make the real one narrower still."], "caution": "Some of these results are doubtful; see the notes after them.", "structure": {"free_layer": {"layer_group_in_its_standard_setting": "p2/m11", "cell": {"a": 5.782, "b": 11.85, "gamma": 90.0}, "columns": ["element", "x", "y", "height_Å"], "atoms": [["Dy", 0.0, 0.0, 0.0], ["Dy", 0.0, 0.5, 0.0], ["H", 0.5, 0.572, -3.365], ["H", 0.1916, 0.2608, -3.029], ["H", 0.8084, 0.2608, -3.029], ["H", 0.5, 0.4095, -2.256], ["H", 0.5, 0.7697, -2.233], ["H", 0.5, 0.7513, -0.02], ["H", 0.5, 0.2487, 0.02], ["H", 0.5, 0.2303, 2.233], ["H", 0.5, 0.5905, 2.256], ["H", 0.1916, 0.7392, 3.029], ["H", 0.8084, 0.7392, 3.029], ["H", 0.5, 0.428, 3.365], ["P", 0.0, 0.2453, -2.172], ["P", 0.5, 0.5276, -2.058], ["P", 0.5, 0.8334, -1.044], ["P", 0.5, 0.1666, 1.044], ["P", 0.5, 0.4724, 2.058], ["P", 0.0, 0.7547, 2.172], ["O", 0.0, 0.1259, -1.683], ["O", 0.2777, 0.5614, -1.382], ["O", 0.7223, 0.5614, -1.382], ["O", 0.0, 0.3393, -1.155], ["O", 0.277, 0.8988, -0.982], ["O", 0.723, 0.8988, -0.982], ["O", 0.277, 0.1012, 0.982], ["O", 0.723, 0.1012, 0.982], ["O", 0.0, 0.6607, 1.155], ["O", 0.2777, 0.4386, 1.382], ["O", 0.7223, 0.4386, 1.382], ["O", 0.0, 0.8741, 1.683]], "relaxed_in": "r²SCAN+rVV10"}, "bulk_crystal": {"cell": {"a": 13.755, "b": 5.733, "c": 11.86, "beta": 121.88}, "sites": [["Dy", "2a", 0, 0, 0], ["Dy", "2c", 0, 0, 0.5], ["H", "4i", 0.2029, 0, 0.3887], ["H", "4i", 0.2829, 0, 0.2664], ["H", "4i", 0.3238, 0, 0.6464], ["H", "4i", 0.5152, 0, 0.7668], ["H", "8j", 0.2384, 0.1941, 0.8739], ["P", "4i", 0.1694, 0, 0.8566], ["P", "4i", 0.3093, 0, 0.3985], ["P", "4i", 0.4178, 0, 0.7779], ["O", "4i", 0.0657, 0, 0.7168], ["O", "4i", 0.1459, 0, 0.9679], ["O", "8j", 0.0847, 0.2762, 0.1562], ["O", "8j", 0.1287, 0.2755, 0.5353]], "relaxed_in": "r²SCAN+rVV10", "starting_structure": "a calculated one from the Materials Project"}}, "values": {"exfoliation_energy_meV_per_Å2": 19.6, "exfoliation_energy_meV_per_atom": 42, "layer_band_gap_eV": 5.84, "layer_gap_is_direct": null, "layer_least_direct_gap_eV": 5.86, "layer_least_direct_gap_at": "Γ", "layer_band_gap_hse06_eV": 6.55, "layer_ionisation_energy_eV": 6.72, "layer_electron_affinity_eV": 0.88, "layer_magnetic_order_without_4f_moments": "none", "layer_thickness_between_outermost_nuclei_Å": 6.73, "layer_strain_when_freed_percent": {"least": -0.1, "greatest": 0.9}, "layer_spacing_in_the_crystal_Å": 5.84, "shortest_contact_between_layers_Å": 2.44}, "ground_state": {"method": "r²SCAN+rVV10", "program": "our DFT code", "energy_above_hull_meV_per_atom": 75, "magnetic_order_without_4f_moments": "none"}, "notes_on_the_results": {"notes": ["The layer's gap comes out indirect, with its valence top at Y and its conduction bottom at Γ, but by under 0.1 eV, too little for the method to settle.", "In HSE06, by our DFT code, at the same positions and without spin–orbit coupling, the layer's gap is 6.55 eV, direct or nearly so. The crystal's gap in HSE06 is 6.73 eV.", "The lowest empty level lies so near the vacuum's that it may be a diffuse state, which spreads out from the layer's faces. Its depth, and so the gap and the affinity, can depend much on the functional."]}, "run_times": {"this_property": ["Our DFT code, r²SCAN+rVV10 single point, 9 runs (32 atoms): from 9 s (40 k-points) to 14 s (8 k-points, cell with vacuum) on 16 vCPUs, summing to 97 s.", "Our DFT code, r²SCAN+rVV10 relaxation in a fixed cell, 5 runs (32 atoms): from 17 s (8 k-points, cell with vacuum, 5 steps) to 26 s (40 k-points, 9 steps) on 16 vCPUs (AMD EPYC), summing to 1.9 min.", "Our DFT code, r²SCAN+rVV10 single point with band energies, 2 runs (32 atoms, 8 k-points, cell with vacuum): 29 s (bands at 44 k-points) and 29 s (bands at 39 k-points) on 16 vCPUs (AMD EPYC).", "Our DFT code, HSE06 single point with band energies (32 atoms, 4 k-points, bands at 2 k-points, cell with vacuum): 4.7 min on 32 vCPUs (AMD EPYC).", "Our DFT code, HSE06 single point with band energies (32 atoms, 24 k-points, bands at 3 k-points): 3.2 min on 16 vCPUs (AMD EPYC).", "Together these used 4.6 vCPU-hours."]}}